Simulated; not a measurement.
{"site": "one of the stack's own Al–O bonds", "place": "2.8 Å into the amorphous Al₂O₃ from interface 2, amorphous In₃GaZn₂O₈ over amorphous Al₂O₃", "stack": "amorphous Al₂O₃ on amorphous In₃GaZn₂O₈", "series": ["the reactions of one bond (at Al165–O222, one of the stack's own Al–O bonds) in a stack of amorphous Al₂O₃ on amorphous In₃GaZn₂O₈, by the reagent", "the step X–Y + H₂O → X–OH + H–Y (X and Y are the bond's own atoms), at the bonds of one interface in a stack of amorphous Al₂O₃ on amorphous In₃GaZn₂O₈, at interface 2, amorphous In₃GaZn₂O₈ over amorphous Al₂O₃"], "model": "The clean cell has 270 atoms and is 11.0 × 11.0 Å in the plane. It repeats 15 Å of amorphous In₃GaZn₂O₈ and 12 Å of amorphous Al₂O₃, with no vacuum. The periodic stack has 15 Å of amorphous In₃GaZn₂O₈ and 12 Å of amorphous Al₂O₃, with two abrupt interfaces and no hydrogen. Both glasses were melted and quenched together, with walls to keep their cations from mixing, on the learned potential NEP89, and then annealed on the learned potential PET-MAD, while a restraint kept the layers from polarising along the normal. This one was chosen from 8 that r²SCAN relaxed, by their energies, gaps, built-in fields and odd coordinations. It was quenched as InGaZnO₄, and In then replaced half of the Ga, evenly in depth and on the sites with more neighbours. r²SCAN aged it by keeping whichever of 882 local disturbances lowered it, and relaxed its atoms and its period at a fixed area. The glass rearranged on that replacement, with atoms moving by up to 2.1 Å, so a site may have other neighbours than in the InGaZnO₄ stack. It is one model of many possible local structures.", "method": "Plane-wave PAW DFT in our DFT code, with waves that fade out about a cutoff of 510 eV and end at 561, the one k-point (¼, ¼, ¼) and 0.01 eV of Gaussian smearing. A model of springs sketched routes for this step, with its possible partners and the sides from which they meet. A learned potential followed those, and proposed 2 routes. The meta-GGA r²SCAN took a single point at each one's top, and relaxed the ends of each, with all atoms free in a fixed lattice. It ran a climbing-image nudged elastic band of five inner images on 2 of them, and the one with about the lowest top is given, with a preference for the named bonds and for low ends. The screened hybrid HSE06 then relaxed that route's ends and band again. The values in the double range-separated hybrid HISS are single points on HSE06's structures. The values in r²SCAN+rVV10 and the GGA RPBE are single points on r²SCAN's structures. The periodic images of each stage's fitted dipole are removed by this study's own model of layered dielectrics. Every functional's start, top and end were solved with a search for lower electronic states. This is one step at one site of one model, and another mechanism can be lower. The energies have no vibrations, tunnelling or temperature.", "known_errors": "Against 10 measured activation energies of H₂'s reaction with dangling bonds and of the H's loss, with zero-point terms, HSE06 was 0.35 eV off on average (16% of their size). That missed our marks, but beat predicting no change between like cases. The others' mean misses were: HISS 0.36 eV (17%), r²SCAN 0.39 eV (18%). At the Si and Ge of a channel, its barriers counted from H₂ in the gas were on average 0.33 eV too low (21%), and its energies to free an H atom 0.48 eV too high (18%). Some of the measured barriers count from H₂ dissolved in the oxide, which could move that first error by 0.1 eV (6%) either way. Those are all in Si, SiGe, SiC or SiO₂, and no other material's, passivant's or step's energy was checked. In 162 cases drawn at random, a wider search from another seed found a top over 0.1 eV lower in r²SCAN for 11, by up to 1.05 eV (65% of its barrier). In 124 cases, VASP's r²SCAN barrier on the same structures differed by 0.01 eV on average (0.9%).", "notes": ["In HSE06 and r²SCAN no part of the molecule ends on the bond's own Al165.", "In HSE06 and r²SCAN an atom over 5 Å away moves by over 0.4 Å between the ends, so the energies may include a change in the stack itself."], "conventions": "The reaction energy is the end's less the start's. Each is this route's own local minimum, with the reactants or the products side by side, and their lowest form can lie well under it. Atoms keep their numbers in the clean stack, but for added ones and the site's own H, which follow those, and z runs across the layers. Each near atom is given in one periodic image, so a bond may cross the cell's edge. An IAO charge is an atom's charge in our DFT code's intrinsic atomic orbitals.", "bonds_in_HSE06": {"broken": ["Zn46–O136", "O89–Al143", "Al170–O222", "O271–H273"], "formed": ["Zn46–O77", "Zn46–O128", "Al160–O271", "O222–H273"]}, "reverse_barrier_eV": {"HSE06": 0.19, "HISS": 0.2, "r²SCAN": 0.17, "r²SCAN+rVV10": 0.18, "RPBE": 0.18}, "eV over the neutral site alone and H₂O in the gas": {"start": {"HSE06": 0.2, "HISS": 0.1, "r²SCAN": -0.12, "r²SCAN+rVV10": -0.4, "RPBE": 0.85}, "top": {"HSE06": 0.67, "HISS": 0.52, "r²SCAN": 0.38, "r²SCAN+rVV10": 0.12, "RPBE": 1.53}, "end": {"HSE06": 0.48, "HISS": 0.31, "r²SCAN": 0.2, "r²SCAN+rVV10": -0.06, "RPBE": 1.35}}, "agreement_of_the_functionals": {"spread_of_the_barrier": "0.25 eV, or 53% of HSE06's barrier", "all_give_the_reaction_energy_one_sign": true}, "paths": {"HSE06": {"distance_along_it_angstrom": [0.0, 0.63, 1.27, 1.91, 2.56, 3.17, 3.86], "uncorrected_energy_eV": [0.0, 0.09, 0.2, 0.45, 0.39, 0.32, 0.26], "lengths_angstrom": {"Zn46–O77": [2.72, 2.73, 2.72, 2.72, 2.7, 2.45, 2.17], "Zn46–O128": [3.2, 3.17, 3.16, 3.16, 3.11, 2.81, 2.23], "Zn46–O136": [2.17, 2.18, 2.18, 2.19, 2.2, 2.47, 3.0], "O89–Al143": [2.21, 2.22, 2.23, 2.24, 2.28, 2.46, 2.63], "Al160–O271": [2.97, 2.86, 2.91, 2.89, 2.43, 2.04, 2.0], "Al165–O222": [2.8, 2.66, 2.61, 2.7, 2.79, 2.81, 2.81], "Al170–O222": [2.25, 2.6, 2.89, 3.16, 3.12, 3.11, 3.13], "O222–H273": [3.15, 2.6, 1.91, 1.17, 1.0, 0.98, 0.98], "O271–H273": [1.0, 0.97, 0.98, 1.26, 1.66, 1.86, 1.89]}}, "r²SCAN": {"distance_along_it_angstrom": [0.0, 0.65, 1.3, 1.97, 2.57, 3.19, 3.79], "uncorrected_energy_eV": [0.0, 0.1, 0.23, 0.48, 0.44, 0.36, 0.31], "lengths_angstrom": {"Zn46–O77": [2.69, 2.7, 2.69, 2.69, 2.67, 2.39, 2.18], "Zn46–O128": [3.16, 3.14, 3.13, 3.12, 3.07, 2.72, 2.23], "Zn46–O136": [2.19, 2.19, 2.2, 2.2, 2.22, 2.53, 2.97], "O89–Al143": [2.18, 2.19, 2.2, 2.21, 2.25, 2.43, 2.58], "Al160–O271": [2.97, 2.86, 2.9, 2.87, 2.42, 2.04, 2.0], "Al165–O222": [2.84, 2.72, 2.64, 2.73, 2.8, 2.83, 2.82], "Al170–O222": [2.14, 2.5, 2.84, 3.13, 3.09, 3.08, 3.11], "O222–H273": [3.19, 2.63, 1.92, 1.15, 1.01, 0.99, 0.99], "O271–H273": [1.01, 0.97, 0.98, 1.29, 1.64, 1.86, 1.88]}}}, "hydrogen's_vibrations_in_r²SCAN": {"moving_atoms_with_all_others_held": ["H273"], "harmonic_modes_per_cm": {"start": [929, 1226, 2830], "top": [483, 1245, 1703], "end": [753, 1142, 3299]}, "note": "The top's unstable mode needs atoms that are held here, so it isn't among these, and the top's zero-point term keeps a mode too many.", "zero_point_energy_to_add_eV": {"barrier": {"H": -0.096, "D": -0.068}, "reverse_barrier": {"H": -0.109, "D": -0.077}, "reaction_energy": {"H": 0.013, "D": 0.009}}}, "electrons_in_HSE06": {"gap of amorphous In₃GaZn₂O₈, eV": 2.26, "start": {"iao_charges": {"O271": -0.64, "H272": 0.38, "H273": 0.39, "Al165": 1.37, "O222": -0.92}}, "top": {"iao_charges": {"O271": -0.74, "H272": 0.37, "H273": 0.38, "Al165": 1.37, "O222": -0.85}}, "end": {"iao_charges": {"O271": -0.78, "H272": 0.37, "H273": 0.4, "Al165": 1.36, "O222": -0.77}}}, "ends_in_HSE06": {"start": [{"atom": "O271", "bonds_angstrom": {"H272": 0.982, "H273": 1.002, "Al158": 1.97}, "bond_angles_degrees": [101.5, 107.2, 116.5]}, {"atom": "H272", "bonds_angstrom": {"O271": 0.982}}, {"atom": "H273", "bonds_angstrom": {"O271": 1.002}}, {"atom": "Al165", "bonds_angstrom": {"O97": 1.769, "O212": 1.776, "O244": 1.808, "O251": 1.834}, "bond_angles_degrees": [93.7, 100.1, 103.4, 114.8, 121.2, 122.3]}, {"atom": "O222", "bonds_angstrom": {"Al177": 1.724, "Al162": 1.748, "Al170": 2.252}, "bond_angles_degrees": [90.8, 128.4, 138.9]}], "end": [{"atom": "O271", "bonds_angstrom": {"H272": 0.972, "Al158": 1.906, "Al160": 2.003}, "bond_angles_degrees": [98.3, 104.3, 136.1]}, {"atom": "H272", "bonds_angstrom": {"O271": 0.972}}, {"atom": "H273", "bonds_angstrom": {"O222": 0.98}}, {"atom": "Al165", "bonds_angstrom": {"O97": 1.775, "O212": 1.796, "O244": 1.797, "O251": 1.825}, "bond_angles_degrees": [100.1, 101.5, 104.0, 112.5, 116.0, 122.1]}, {"atom": "O222", "bonds_angstrom": {"H273": 0.98, "Al177": 1.758, "Al162": 1.851}, "bond_angles_degrees": [95.8, 97.3, 147.1]}]}, "near_atoms_in_HSE06_angstrom": {"start": {"H273": [-0.31, 0.48, -1.22], "O222": [1.22, -0.73, 1.26], "O271": [-0.92, 0.67, -0.44], "H272": [-1.75, 0.24, -0.73], "Al177": [0.36, 0.69, 1.75], "Al162": [2.18, -0.97, -0.18], "O212": [0.78, -2.04, -1.01], "O267": [0.1, 2.31, 0.98], "O207": [2.15, 0.7, -1.1], "O244": [-1.81, -1.98, 0.1], "O194": [-1.33, 0.32, 2.19], "Al158": [-1.33, 2.56, -0.09], "Al165": [-0.23, -2.87, 0.19], "O196": [-0.04, 0.06, -2.73], "Al160": [-2.35, -1.02, 1.54], "Al189": [1.75, 0.69, -2.84], "O217": [-2.97, -0.3, -1.8], "O97": [0.36, -3.16, 1.84], "Al174": [-1.78, 0.03, -3.13], "O214": [1.33, 1.09, 3.17], "O269": [2.73, -2.66, 0.56], "O236": [-2.94, 2.18, -0.77], "Al161": [-2.86, -2.11, -1.4], "O73": [-3.86, -0.31, 1.26], "Al170": [2.05, -2.61, 2.18], "O89": [-2.36, -2.18, 2.86], "Al151": [-4.18, 1.07, -1.46], "O251": [-0.82, -4.59, -0.03], "Al143": [-3.28, -4.19, 2.85], "Zn46": [-2.07, 4.45, 4.29], "O128": [0.22, -4.5, 5.15], "O136": [-3.78, 4.97, 3.06], "O77": [-0.1, 3.78, 6.05]}, "top, those over 0.1 Å from the start": {"H273": [0.0, 0.0, 0.0], "O222": [0.81, -0.4, 0.74], "Al177": [0.27, 0.83, 1.82], "Al162": [2.16, -0.94, -0.31], "O207": [2.24, 0.73, -1.21], "O194": [-1.35, 0.34, 2.28], "Al158": [-1.35, 2.46, -0.17], "O196": [-0.01, 0.04, -2.9], "O97": [0.41, -2.99, 1.86], "Al170": [2.15, -2.86, 2.22]}, "end, those over 0.1 Å from the start": {"H273": [0.21, -0.3, 0.08], "O222": [0.89, -0.42, 0.78], "O271": [-1.47, 0.56, 0.13], "H272": [-1.95, 0.24, -0.66], "Al177": [0.28, 0.86, 1.82], "Al162": [2.26, -1.02, -0.31], "O207": [2.29, 0.66, -1.2], "O194": [-1.25, 0.45, 2.54], "Al158": [-1.46, 2.45, -0.07], "Al160": [-2.2, -0.75, 1.46], "O97": [0.4, -2.98, 1.84], "O214": [1.42, 0.96, 3.13], "O236": [-3.04, 2.24, -0.87], "O73": [-3.87, -0.36, 1.42], "Al170": [2.13, -2.88, 2.25], "O89": [-2.23, -1.92, 2.87], "Al143": [-3.31, -4.31, 2.84], "Zn46": [-1.37, 4.73, 4.63], "O128": [0.07, -4.62, 5.07], "O136": [-3.87, 4.98, 3.0]}}, "other_routes_in_r²SCAN": ["Its top lies 0.04 eV over the given one's."], "run_times": ["r²SCAN relaxation in our DFT code (270 atoms): 64 s on 16 vCPUs (AMD EPYC).", "r²SCAN single point with a search for lower states in our DFT code, 4 runs (270 to 273 atoms): 129 to 374 s each on 16 vCPUs (AMD EPYC, Intel Xeon).", "sketches of the reaction's routes from a model of springs: 6 s on 2 vCPUs (AMD EPYC).", "searches for saddles and their ends with a learned potential, and not DFT (273 atoms): 129 s on one shared H100.", "r²SCAN single point in our DFT code, 2 runs (273 atoms): 47 to 91 s each on 16 vCPUs (AMD EPYC, Intel Xeon).", "r²SCAN relaxation of a reaction's end in our DFT code, 4 runs (273 atoms): 155 to 306 s each on 16 vCPUs (Intel Xeon).", "r²SCAN elastic band in our DFT code, 2 runs (273 atoms): 686 to 1,831 s each on 16 vCPUs (AMD EPYC, Intel Xeon).", "HSE06 relaxation in our DFT code (270 atoms): 32 s on one H200.", "HSE06 single point with a search for lower states in our DFT code (270 atoms): 598 s on 32 vCPUs (AMD EPYC).", "HSE06 relaxation of a reaction's end in our DFT code, 2 runs (273 atoms): 15 to 21 s each on one H200.", "HSE06 elastic band in our DFT code (273 atoms): 92 s on one H200.", "HSE06 single point with a search for lower states in our DFT code, 3 runs (273 atoms): 35 to 39 s each on one H200.", "HISS single point with a search for lower states in our DFT code, 3 runs (273 atoms): 55 to 84 s each on one H200.", "HISS single point with a search for lower states in our DFT code (270 atoms): 909 s on 32 vCPUs (Intel Xeon).", "RPBE single point with a search for lower states in our DFT code, 4 runs (270 to 273 atoms): 119 to 169 s each on 16 vCPUs (AMD EPYC).", "r²SCAN+rVV10 single point with a search for lower states in our DFT code, 4 runs (270 to 273 atoms): 169 to 210 s each on 16 vCPUs (AMD EPYC, Intel Xeon).", "r²SCAN displacements of hydrogen in our DFT code, 3 runs (273 atoms): 239 to 448 s each on 16 vCPUs (Intel Xeon)."]}